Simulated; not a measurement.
{"formula": "La2Ni3IrGa4", "space_group": "P-4m2", "property": "plasma frequency and Fermi velocity", "method": {"name": "r²SCAN", "program": "The DFT code and BoltzTraP2 26.3.1", "known_error": "In our tests on 28 metals, its plasma frequencies missed the measured ones by 13% in the median and were mostly too high, most of all in the magnets Fe and FeSn, at 1.7 and 2.6 times the measured."}, "notes": ["BoltzTraP2 interpolated the bands from 288 irreducible k-points. The sums over the Fermi surface are at 300 K, without spin–orbit coupling. The plasma frequency is Drude's, unscreened. All electrons are taken to have one mean free path λ, which isn't calculated. Correlations that make electrons heavier are left out."], "structure": {"cell": {"a": 4.198, "c": 10.012}, "sites": [["La", "2g", 0, 0.5, 0.251], ["Ni", "1a", 0, 0, 0], ["Ni", "2g", 0, 0.5, 0.6261], ["Ir", "1b", 0.5, 0.5, 0], ["Ga", "1c", 0.5, 0.5, 0.5], ["Ga", "1d", 0, 0, 0.5], ["Ga", "2g", 0, 0.5, 0.8696]], "relaxed_in": "r²SCAN", "starting_structure": "a calculated one from the Alexandria database"}, "values": {"plasma_frequency_eV": 3.95, "rms_fermi_velocity_1e5_m_per_s": 4.1, "resistivity_times_mean_free_path_1e-16_ohm_m2": 13.6, "lowest_plasma_frequency_eV": 2.68, "highest_plasma_frequency_eV": 4.45, "resistivity_times_mean_free_path_along_best_axis_1e-16_ohm_m2": 10.7, "resistivity_times_mean_free_path_along_worst_axis_1e-16_ohm_m2": 29.7}, "ground_state": {"method": "r²SCAN", "program": "dft", "energy_above_hull_meV_per_atom": 8, "magnetic_order": "none"}, "notes_on_the_results": {"notes": ["The plasma frequency is 4.45 eV in the ab plane and 2.68 along c, with a root mean square of 3.95. On their own k-mesh, these sums have 0.63 states per eV and atom at the Fermi level.", "The resistivity times λ is 10.7 × 10⁻¹⁶ Ω m² in the ab plane and 29.7 along c, with a harmonic mean of 13.6."]}, "run_times": {"this_property": ["r²SCAN single point with band energies (10 atoms, 256 k-points, bands at 50 k-points): 25 s on 4 vCPUs (AMD EPYC).", "r²SCAN single point with band energies, 4 runs (10 atoms, 256 k-points): from 14 s (bands at 126 k-points) to 34 s (bands at 320 k-points) on 16 vCPUs (AMD EPYC), summing to 97 s.", "BoltzTraP2, band interpolation and Boltzmann transport, 3 runs (10 atoms, 10 bands): from 3 s (50 irreducible k-points) to 7 s (126 irreducible k-points) on 4 vCPUs, summing to 14 s.", "Together these used 28 vCPU-minutes."]}}